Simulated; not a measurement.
{"formula": "TlV4O10", "space_group": "P-1", "property": "Bader charges", "method": {"name": "r²SCAN+U (U = 1 eV on V), with Bader's analysis of the density", "program": "our DFT code", "known_error": "In our tests on over 100 crystals, our DFT code's and VASP's mean charges of an element differed by 0.01 e in the median, and by about 0.3 e at most, in perchlorates, where our DFT code's match a calculation with all the electrons."}, "notes": ["Sites are numbered by element in the order of the structure's list, and are given only where an element's atoms differ by 0.05 e or more.", "A Bader charge is not an oxidation state: in a salt it's usually smaller, and in an alloy it also counts how the atoms share the space.", "Our own script averages the atoms' charges, and gives any maximum of the density on a bond between two like atoms of a non-metal or metalloid to those atoms.", "The values leave out spin–orbit coupling.", "The remaining notes are on the crystal's structure and ground state.", "The crystal's structure is within 0.1 Å of space group C2/m.", "r²SCAN+U can choose the wrong magnetic order, or give one to a crystal that really has none.", "A U can give moments to a compound with one d electron that really has none, as it does the metal SrVO₃, and VO₂, whose ions really pair.", "With a U, an order of the d orbitals can distort a crystal far more than it really does."], "values": {"mean_charges_e": {"Tl": 0.89, "V": 2.28, "O": -1.0}, "charges_of_unlike_sites_e": {"V1": 2.29, "V2": 2.33, "V3": 2.17, "V4": 2.32, "O1": -1.06, "O2": -1.07, "O3": -0.8, "O4": -0.82, "O5": -1.12, "O6": -1.14, "O7": -0.86, "O8": -0.8, "O9": -1.18, "O10": -1.17}, "mean_basin_volumes_Å3": {"Tl": 28.6, "V": 6.8, "O": 14.3}}, "structure": {"cell": {"a": 6.074, "b": 7.297, "c": 9.832, "alpha": 90.05, "beta": 100.35, "gamma": 107.4}, "sites": [["Tl", "1a", 0, 0, 0], ["Tl", "1c", 0, 0.5, 0], ["V", "2i", 0.1783, 0.2944, 0.6576], ["V", "2i", 0.1789, 0.7955, 0.6549], ["V", "2i", 0.4085, 0.8526, 0.3379], ["V", "2i", 0.4099, 0.3531, 0.3429], ["O", "2i", 0.1241, 0.7812, 0.4037], ["O", "2i", 0.1331, 0.2826, 0.406], ["O", "2i", 0.198, 0.7991, 0.8189], ["O", "2i", 0.203, 0.3017, 0.8224], ["O", "2i", 0.2427, 0.563, 0.6283], ["O", "2i", 0.2438, 0.0584, 0.6287], ["O", "2i", 0.3179, 0.8317, 0.1739], ["O", "2i", 0.3235, 0.3292, 0.1794], ["O", "2i", 0.4849, 0.6154, 0.3832], ["O", "2i", 0.488, 0.1276, 0.3862]], "relaxed_in": "r²SCAN+U (U = 1 eV on V)", "starting_structure": "a calculated one from the Materials Project"}, "ground_state": {"method": "r²SCAN+U", "program": "our DFT code", "energy_above_hull_meV_per_atom": 6, "magnetic_order": "antiferromagnetic", "kind_of_order_is_decided_in_this_method": false}, "notes_on_the_results": {"notes": ["The basins leave out 2% of the cell, where the density is under 0.001 electrons per bohr³.", "The remaining notes are on the crystal's structure and ground state.", "The crystal's relaxation began in space group C2/m with 15 atoms in the primitive cell, and didn't keep that symmetry.", "Against the structure on which the magnetic orders were first compared, the lowest one's relaxation shifts atoms by up to 0.05 Å."]}, "run_times": {"this_property": ["Our DFT code, r²SCAN+U single point with Bader charges (60 atoms, 160 k-points, spin-polarised): 8.1 min on 32 vCPUs (AMD EPYC)."]}}